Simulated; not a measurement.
{"material": "amorphous Si₇₈Mg₂₂ oxynitride with 78% N", "nominal_atomic_percent": {"Mg": 9.65, "N": 43.8, "O": 12.35, "Si": 34.2}, "how_its_cells_were_made": "The learned potential PET-MAD-S 1.6 cooled 6 melts of about 100 atoms (starting temperature 3700 to 3900 K) at 81 to 87 K/ps, with its pressure corrected to DFT's, to 45% of their starting temperature, and then to 300 K in a few ps. VASP, in r²SCAN+rVV10 without spin, then relaxed each glass's atoms and volume at 0 K. Springs kept the hot anions from pairing. So fast a quench leaves more disorder than a real glass has, and the composition may really crystallise or unmix.", "cells": 6, "density": {"method": "The volume that VASP's r²SCAN+rVV10 gave after the learned potential's quench.", "known_error": "It was 4% from the measured density (root mean square) in 45 oxide glasses and dense films.", "g_per_cm3": 2.96}, "thermal_conductivity": {"method": "Calculated by the harmonic theory of Allen and Feldman, in r²SCAN+rVV10 without spin, by our plane-wave PAW DFT code. That relaxed each cell's atoms again at its volume, to 0.003 eV/Å, and found its force constants by perturbation theory, at 500 eV and Γ. They were interpolated to 4×4×4 wavevectors, with the long-ranged forces of the Born charges. A mode's diffusivity sums its couplings to the others by the heat flux, and we gave that sum's delta function a Gaussian's standard deviation of 1.6 to 1.7 meV, which is four spacings of the lower half of the modes. The modes have Bose–Einstein statistics, and the structure is frozen at every temperature. Anharmonicity, the long free paths of sound waves, any electrons' heat and a film's interfaces are left out.", "known_error": "It usually reads low, and it failed its check on films. For about 55 bulk oxide glasses at room temperature, it gave a median 0.8 of the measured value, and 0.65 to 1.1 for eight in ten. About a quarter of those were measured as diffusivities, which we multiplied by our own heat capacities. For 19 oxide and nitride films the median was 0.8 too, but that range was 0.5 to 1.6, and it predicted the changes between one laboratory's films no better than assuming none. In–Zn and In–Ga–Zn oxides read 0.45 to 0.75, and no oxide of Hf or Zr could be checked. Other temperatures are nearly unchecked, and the cold values can be much lower still, as Si₃N₄'s was at 100 K.", "numerical_tests": "In tests on three to fourteen oxide cells each, other k-points, a higher cutoff or HSE06 moved the value at 300 K by under 2%. Twice the atoms moved Al₂O₃'s by 2%, and SiO₂'s by −1 ± 8%. VASP's force constants, with our own sum, agreed within 3% in two cells.", "cautions": ["Some of these results are doubtful; see the notes after them."], "at_300_k_w_per_m_k": 1.29, "its_standard_error_over_the_cells": 0.02, "by_cell_at_300_k_w_per_m_k": {"1": 1.36, "2": 1.27, "3": 1.35, "4": 1.28, "5": 1.23, "6": 1.25}, "thermal_diffusivity_at_300_k_mm2_per_s": 0.598, "by_temperature_w_per_m_k": {"100 K": 0.487, "150 K": 0.779, "200 K": 1.0, "250 K": 1.17, "300 K": 1.29, "400 K": 1.45, "500 K": 1.55, "600 K": 1.61}, "notes_on_the_results": {"cautions": ["In cell 3, the Bragg reflections are near or over our limit for a glass, so there may be some crystalline order.", "In every cell, halving or doubling the Gaussian changes the value at 100 K by 11 to 16%."]}}, "minimum_thermal_conductivity": {"method": "Cahill and Pohl's formula, for comparison, with the speeds of sound from Voigt's averages of VASP's r²SCAN+rVV10 elastic constants. For those a learned potential proposed how the ions follow a strain.", "known_error": "For about 75 oxides and nitrides, the value at 300 K was a median 1.0 times the measured one, and 0.7 to 1.6 for eight in ten. Such cells' Young's moduli average about a fifth under the measured ones, so the speeds are probably a tenth low.", "longitudinal_and_transverse_speeds_km_per_s": [9.12, 5.29], "at_300_k_w_per_m_k": 1.5, "at_high_temperature_w_per_m_k": 2.2}, "thermodynamics": {"method": "Our harmonic sums over the same r²SCAN+rVV10 modes of our DFT code, at constant volume.", "known_error": "They weren't checked against measurements. They leave out anharmonicity, expansion, the glass transition and the configurational entropy.", "heat_capacity_j_per_g_k": {"100 K": 0.196, "150 K": 0.357, "200 K": 0.501, "250 K": 0.625, "300 K": 0.729, "400 K": 0.881, "500 K": 0.981, "600 K": 1.05}, "vibrational_entropy_at_300_k_j_per_k_and_mole_of_atoms": 11.6, "zero_point_energy_mev_per_atom": 104.0}, "vibrations": {"method": "Our sums over the same harmonic r²SCAN+rVV10 modes and Allen–Feldman diffusivities of our DFT code, with the cells pooled. A participation ratio is 1 where all atoms share a mode's energy equally.", "known_error": "They weren't checked against measurements. In four cells of various glasses, VASP's wavenumbers agreed within about 5 cm⁻¹ (root mean square). So small a cell describes the lowest band poorly, and overstates a localised mode's participation ratio.", "columns": ["per cent of the modes", "their mean diffusivity in mm²/s", "per cent of the conductivity at 300 K", "their mean participation ratio at Γ", "per cent of the infrared intensity at Γ, by the Born charges of every cell"], "by_wavenumber_per_cm": {"0 to 100": [1.4, 1.98, 7.6, 0.11, 0.2], "100 to 200": [9.3, 0.819, 20.8, 0.33, 1.5], "200 to 300": [12.7, 0.709, 22.9, 0.44, 2.1], "300 to 400": [13.8, 0.66, 20.7, 0.48, 3.6], "400 to 500": [12.4, 0.526, 12.9, 0.48, 7.6], "500 to 600": [9.2, 0.415, 6.4, 0.43, 7.9], "600 to 700": [7.9, 0.309, 3.3, 0.35, 6.8], "700 to 800": [7.9, 0.216, 1.8, 0.28, 14.5], "800 to 900": [8.5, 0.221, 1.6, 0.23, 22.5], "900 to 1000": [7.1, 0.235, 1.1, 0.19, 16.9], "1000 to 1100": [5.5, 0.251, 0.7, 0.14, 10.0], "1100 to 1200": [3.3, 0.2, 0.2, 0.07, 4.5], "1200 to 1300": [0.8, 0.074, 0.0, 0.03, 1.6], "1300 to 1400": [0.1, 0.019, 0.0, 0.02, 0.2]}}, "dielectric_response": {"method": "Perturbation theory in r²SCAN+rVV10 by our DFT code, on a shifted 2×2×2 mesh, with the ions' part from the harmonic modes at Γ. One soft mode can dominate that part in a cell, so these are medians over every cell.", "known_error": "These weren't themselves checked against measurements. In 356 oxide cells both constants were a median 2% above those of a method in VASP, whose static constant erred by about 25% against measured oxides. That one was 1.6 to 1.8 times too high for five of nine films with much La or Zr, and only 0.4 to 0.6 of the four highest measured constants, those of Nb₂O₅, SrTa₂O₆, LaLuO₃ and a bismuth borate.", "electronic_dielectric_constant": 3.75, "static_dielectric_constant": 9.36, "mean_born_charges_e": {"Mg": 2.15, "N": -2.38, "O": -2.04, "Si": 3.18}}, "run_times": ["r²SCAN+rVV10 relaxation, perturbation theory with a field and Allen–Feldman sums in our DFT code, 6 runs (100 to 101 atoms): 334 to 372 s each on 16 vCPUs (AMD EPYC, Intel Xeon)."]}